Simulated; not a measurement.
{"formula": "Mg2Pt", "space_group": "I4/mcm", "property": "surface energy and work function", "of": {"face": "(1 1 0)", "terminations": ["Mg, with 2 Pt at 0.60 Å beneath it as cut", "2 Mg, with Mg at 1.63 Å beneath it as cut"]}, "method": {"name": "r²SCAN on a slab", "program": "dft", "known_error": "In our r²SCAN tests, work functions were 0.2 eV too low on average and up to 0.7 (37 faces of 16 crystals), and five elements' mean surface energies within 21% of measurement; compounds' are untested."}, "notes": ["The surface stress is rough: in our test on one face of a metal, it went from 0.8 to 1.9 N/m with the mesh and the thickness.", "The cut breaks 19.8 Mg–Mg (3.27 Å) and 15.9 Mg–Pt (2.71 Å) bonds per nm², for the two new faces together.", "The slab's two sides differ, so its energy and stress are their means, and any pair of numbers is in the order of the terminations.", "The slab is bare and stoichiometric. A learned potential (PET-OMat) chose its cut and starting positions, from which r²SCAN relaxed it, with its middle held. A reconstruction may have been missed, and no other thickness was tried.", "The values leave out spin–orbit coupling."], "values": {"mean_surface_energy_J_per_m2": 1.12, "work_function_eV": [3.94, 3.64], "mean_tensile_surface_stress_averaged_over_directions_N_per_m": 0.5, "outer_atoms_move_out_from_slab_middle_A": [{"Mg": -0.05}, {"Mg": -0.11}]}, "structure": {"cell": {"a": 6.314, "c": 5.643}, "sites": [["Mg", "8h", 0.1829, 0.6829, 0], ["Pt", "4a", 0, 0, 0.25]], "relaxed_in": "r²SCAN", "starting_structure": "a calculated one from the Materials Project", "slab": {"atoms": 18, "thickness_A": 13.4, "surface_cell": {"a": 5.28, "b": 5.28, "gamma": 115.4}}}, "ground_state": {"method": "r²SCAN", "program": "dft", "energy_above_hull_meV_per_atom": 0, "magnetic_order": "none"}, "notes_on_the_results": {"notes": ["Another cut of this face gives 1.13 J/m²."]}, "run_times": {"this_property": ["The learned potential PET-OMat, first guess at the structure, which DFT may not use (6 atoms): 14 s on 4 vCPUs (Intel Xeon).", "The learned potential PET-OMat, screening and relaxations of candidate slabs, 3 runs (at most 112 atoms): from 39 s (1 face) to 1.7 min (12 faces) on 16 vCPUs, summing to 3.1 min.", "r²SCAN relaxation in a fixed cell (18 atoms, 49 k-points, cell with vacuum, 4 steps): 56 s on 4 vCPUs (AMD EPYC).", "r²SCAN relaxation in a fixed cell (36 atoms, 28 k-points, cell with vacuum, 4 steps): 4 s on one H100 GPU.", "r²SCAN relaxation in a fixed cell, 3 runs (cell with vacuum, 4 steps): from 27 s (24 atoms, 49 k-points) to 66 s (60 atoms, 21 k-points) on 16 vCPUs (AMD EPYC), summing to 2.3 min.", "r²SCAN single point, 5 runs: from 22 s (6 atoms, 1,815 k-points) to 2.7 min (12 atoms, 990 k-points) on 4 vCPUs, summing to 6.0 min.", "r²SCAN single point, 5 runs: from 35 s (30 atoms, 90 k-points, cell with vacuum) to 74 s (60 atoms, 50 k-points, cell with vacuum) on 16 vCPUs (AMD EPYC), summing to 4.0 min.", "Together these used 3.0 vCPU-hours and 4 s of an H100.", "These runs were for 5 cuts of its faces together."]}}